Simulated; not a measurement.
{"formula": "CaInIrO6", "space_group": "P-31c", "property": "Mössbauer parameters", "of": {"nucleus": "193Ir"}, "method": {"name": "r²SCAN", "program": "dft", "known_error": "These runs use the DFT code's usual PAW data, as the ground state did."}, "notes": ["The hyperfine field rests on the calculated magnetic order, leaves out its orbital and dipolar parts, which can be as large, and isn't given as a value. It has hardly been tested at this nucleus, and may be several times off.", "Spin–orbit coupling is left out, which can move the gradients at and beside In and Ir. In our tests it moved some heavy elements' by next to nothing, and Bi's in Bi₂Se₃ by over half.", "The gradients are those of the magnetic state, whose order, uneven filling of the orbitals or slight distortion can give a site a gradient or an asymmetry that the structure's symmetry forbids.", "The gradient at Ir depends on how its open d shell is filled, which spin–orbit coupling, left out here, can change. In our tests on four salts of Fe with nearly degenerate d orbitals, the splittings were mostly 1.6 to 3 times too large.", "The remaining notes are on the crystal's structure and ground state.", "Without a U, r²SCAN can turn an insulating oxide or halide with moments into a metal.", "The magnetic orders were compared without spin–orbit coupling, which is strong on Ir, and can change which is lowest.", "r²SCAN can give a metal moments that are too large, or that the real one lacks, and can choose the wrong order."], "caution": "The crystal's structure or ground state is in some doubt; see the notes after the results.", "values": {"sites": {"Ir": {"isomer_shift_mm_per_s": 1.59, "quadrupole_splitting_mm_per_s": 1.7, "Vzz_1e21_V_per_m2": 11.0, "asymmetry": 0, "Vzz_axis": "along c", "contact_hyperfine_field_T": null}}}, "structure": {"cell": {"a": 5.391, "c": 9.562}, "sites": [["Ca", "2b", 0, 0, 0], ["In", "2c", "1/3", "2/3", 0.25], ["Ir", "2d", "2/3", "1/3", 0.25], ["O", "12i", 0.0361, 0.3825, 0.638]], "relaxed_in": "r²SCAN", "starting_structure": "a calculated one from the Alexandria database"}, "ground_state": {"method": "r²SCAN", "program": "dft", "energy_above_hull_meV_per_atom": 120, "magnetic_order": "ferromagnetic"}, "notes_on_the_results": {"notes": ["The parameters are for atoms at rest. Velocities are for the γ ray of 73 keV. The splitting has the sign of eQVzz, for the ground level's tabulated quadrupole moment Q of +751 mb (Stone, IAEA, INDC(NDS)-0833, 2021).", "At Ir the calculation gives a contact hyperfine field of −62.5 T, counted as positive along the crystal's net spin moment.", "By Löwdin's projections in the DFT code, Ir's d orbitals hold 6.44 electrons, and dxy + dx²−y² − (dxz + dyz)/2 − dz² is +0.05, with z along the axis of Vzz. These counts move charge from anions to cations, so they compare only between sites with like neighbours, and to about 0.03 electron. A positive imbalance makes Vzz more positive, but uneven p orbitals, which aren't counted, often outweigh it.", "The isomer shift is against Ir metal, from the density at the nucleus by a straight line that is fitted to the measured shifts of 7 sites. So few sites make the known error itself unsure, and five of them are complex ions, which we calculated in salts of our own choice.", "The remaining notes are on the crystal's structure and ground state.", "The Ir ions lie on a symmetry axis and, by a rough count from the net moment, may have their d level partly filled. Uniform strains that split it led to no clearly lower state, but no run started from a Jahn–Teller distortion that alternates from ion to ion. So r²SCAN could have missed a gap that needs such a distortion, or an order of the orbitals or charges."]}, "run_times": {"this_property": ["r²SCAN single point with electric field gradients (18 atoms, 1,008 k-points, spin-polarised): 44 s on 16 vCPUs (Intel Xeon).", "r²SCAN single point with electric field gradients on a coarser k-mesh as a check (18 atoms, 486 k-points, spin-polarised): 93 s on 4 vCPUs (Intel Xeon).", "r²SCAN single point (18 atoms, 600 k-points, spin-polarised): 43 s on 16 vCPUs (AMD EPYC).", "Together these used 29 vCPU-minutes."]}}